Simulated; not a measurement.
{"formula": "Ba5Pd2Ag", "space_group": "I4/mcm", "property": "plasma frequency and Fermi velocity", "method": {"name": "r²SCAN", "program": "The DFT code and BoltzTraP2 26.3.1", "known_error": "In our tests on 28 metals, its plasma frequencies missed the measured ones by 13% in the median and were mostly too high, most of all in the magnets Fe and FeSn, at 1.7 and 2.6 times the measured."}, "notes": ["BoltzTraP2 interpolated the bands from 288 irreducible k-points. The sums over the Fermi surface are at 300 K, without spin–orbit coupling. The plasma frequency is Drude's, unscreened. All electrons are taken to have one mean free path λ, which isn't calculated. Correlations that make electrons heavier are left out."], "structure": {"cell": {"a": 8.595, "c": 16.259}, "sites": [["Ba", "4c", 0, 0, 0], ["Ba", "16l", 0.1709, 0.6709, 0.1349], ["Pd", "8h", 0.3802, 0.8802, 0], ["Ag", "4a", 0, 0, 0.25]], "relaxed_in": "r²SCAN", "starting_structure": "a calculated one from the Alexandria database"}, "values": {"plasma_frequency_eV": 1.61, "rms_fermi_velocity_1e5_m_per_s": 2.42, "resistivity_times_mean_free_path_1e-16_ohm_m2": 49.9, "lowest_plasma_frequency_eV": 1.37, "highest_plasma_frequency_eV": 2.01, "resistivity_times_mean_free_path_along_best_axis_1e-16_ohm_m2": 32.5, "resistivity_times_mean_free_path_along_worst_axis_1e-16_ohm_m2": 68.0}, "ground_state": {"method": "r²SCAN", "program": "dft", "energy_above_hull_meV_per_atom": 25, "magnetic_order": "none"}, "notes_on_the_results": {"notes": ["The plasma frequency is 1.37 eV in the ab plane and 2.01 along c, with a root mean square of 1.61. On their own k-mesh, these sums have 0.64 states per eV and atom at the Fermi level.", "The resistivity times λ is 68.0 × 10⁻¹⁶ Ω m² in the ab plane and 32.5 along c, with a harmonic mean of 49.9."]}, "run_times": {"this_property": ["r²SCAN single point with band energies, 7 runs (16 atoms, 75 k-points): from 12 s (bands at 20 k-points) to 55 s (bands at 320 k-points) on 16 vCPUs (AMD EPYC), summing to 4.3 min.", "BoltzTraP2, band interpolation and Boltzmann transport, 4 runs (16 atoms): from 4 s (7 bands, 20 irreducible k-points) to 5 s (8 bands, 100 irreducible k-points) on 4 vCPUs (Intel Xeon), summing to 18 s.", "Together these used 71 vCPU-minutes."]}}